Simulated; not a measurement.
{"formula": "C8H12Cd2O11", "space_group": "P-1", "property": "Bader charges", "method": {"name": "r²SCAN+rVV10, with Bader's analysis of the density", "program": "our DFT code", "known_error": "In our tests on over 100 crystals, our DFT code's and VASP's mean charges of an element differed by 0.01 e in the median, and by about 0.3 e at most, in perchlorates, where our DFT code's match a calculation with all the electrons."}, "notes": ["Sites are numbered by element in the order of the structure's list, and are given only where an element's atoms differ by 0.05 e or more.", "A Bader charge is not an oxidation state: in a salt it's usually smaller, and in an alloy it also counts how the atoms share the space.", "Our own script averages the atoms' charges, and gives any maximum of the density on a bond between two like atoms of a non-metal or metalloid to those atoms.", "The remaining notes are on the crystal's structure and ground state.", "The gap in r²SCAN+rVV10 is typically 20 to 30% too narrow, by our tests."], "values": {"mean_charges_e": {"Cd": 1.45, "H": 0.35, "C": 0.85, "O": -1.26}, "charges_of_unlike_sites_e": {"Cd1": 1.42, "Cd2": 1.47, "H1": 0.65, "H2": 0.07, "H3": 0.64, "H4": 0.63, "H5": 0.04, "H6": 0.07, "H7": 0.64, "H8": 0.05, "H9": 0.63, "H10": 0.64, "H11": 0.06, "H12": 0.08, "C1": 1.68, "C2": 0.04, "C3": -0.02, "C4": 1.7, "C5": 1.73, "C6": 1.68, "C7": 0.04, "C8": -0.01}, "mean_basin_volumes_Å3": {"Cd": 14.5, "H": 3.7, "C": 6.0, "O": 15.9}}, "structure": {"cell": {"a": 7.433, "b": 7.862, "c": 11.613, "alpha": 72.68, "beta": 86.64, "gamma": 66.64}, "sites": [["Cd", "2i", 0.0111, 0.3211, 0.2672], ["Cd", "2i", 0.39, 0.8555, 0.7409], ["H", "2i", 0.0209, 0.1361, 0.6412], ["H", "2i", 0.0821, 0.1252, 0.9033], ["H", "2i", 0.1268, 0.2803, 0.6142], ["H", "2i", 0.2217, 0.3459, 0.9348], ["H", "2i", 0.234, 0.8522, 0.1663], ["H", "2i", 0.3401, 0.8088, 0.0312], ["H", "2i", 0.3661, 0.4394, 0.8662], ["H", "2i", 0.3474, 0.5734, 0.395], ["H", "2i", 0.3935, 0.0654, 0.1037], ["H", "2i", 0.4113, 0.13, 0.8619], ["H", "2i", 0.4308, 0.2576, 0.6536], ["H", "2i", 0.431, 0.2335, 0.5086], ["C", "2i", 0.0102, 0.8053, 0.9329], ["C", "2i", 0.0252, 0.8911, 0.0308], ["C", "2i", 0.2308, 0.7889, 0.0944], ["C", "2i", 0.2575, 0.634, 0.5602], ["C", "2i", 0.2806, 0.5756, 0.1567], ["C", "2i", 0.3127, 0.959, 0.3777], ["C", "2i", 0.4117, 0.5957, 0.4689], ["C", "2i", 0.4776, 0.7627, 0.4226], ["O", "2i", 0.1338, 0.2398, 0.0747], ["O", "2i", 0.1281, 0.566, 0.5691], ["O", "2i", 0.146, 0.5341, 0.2099], ["O", "2i", 0.1398, 0.7855, 0.8573], ["O", "2i", 0.1426, 0.9749, 0.3557], ["O", "2i", 0.1404, 0.1498, 0.6592], ["O", "2i", 0.2762, 0.3794, 0.8562], ["O", "2i", 0.2663, 0.7296, 0.6286], ["O", "2i", 0.3492, 0.1102, 0.3584], ["O", "2i", 0.4553, 0.4575, 0.1526], ["O", "2i", 0.4671, 0.99, 0.8709]], "relaxed_in": "r²SCAN+rVV10", "starting_structure": "a measured one from the Crystallography Open Database"}, "ground_state": {"method": "r²SCAN+rVV10", "program": "our DFT code", "energy_above_hull_meV_per_atom": 87, "magnetic_order": "none"}, "run_times": {"this_property": ["Our DFT code, r²SCAN+rVV10 single point with Bader charges (66 atoms, 75 k-points): 53 s on 16 vCPUs (AMD EPYC)."]}}